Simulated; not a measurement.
{"step": "CH3CH2I* → CH2CH2I* + H*", "covered_by": "(EtCp)*, 3 in the cell, or 1.9 a nm²", "abbreviations": {"EtCp": "ethylcyclopentadienyl, C7H9"}, "face": "Ru(0001)", "about": "Part of a network of reactions for the thermal atomic layer deposition of Ru on itself. The slab was cut from the crystal at rev-vdW-DF2's lattice (a = 2.711, c = 4.276 Å), and is 6.4 Å thick, with its lowest 50% of atoms held. In rev-vdW-DF2's tests of this slab with Cl, CO and an adatom, a finer k-mesh than the energies' moved an energy of adsorption by up to 0.01 eV (0.5%), a wider cell (where the site was the same) by 0.01 eV (0.6%), and more held layers by 0.07 eV (3.3%), where the percentages are of those energies' mean size.", "method": "Plane-wave PAW DFT in our DFT code. rev-vdW-DF2 made the structures and vibrations, from starts that learned potentials proposed, and r²SCAN+rVV10, optB88-vdW and RPBE are single points on those structures. optB88-vdW is close kin to rev-vdW-DF2, so their agreement shows little. RPBE has no dispersion, so it binds large fragments too weakly, to the slab and to each other. A star marks what is adsorbed. Energies are electronic, with no zero-point energy unless they say so. PET-MAD ran with D3 dispersion. The slab is Ru100, with its lowest 50 atoms held, in a cell of 1.59 nm² by 25 Å, with a dipole correction. Its k-mesh is 2×2 shifted for structures and 3×3 shifted for energies, which are extrapolated from a Gaussian smearing of 0.2 eV. Each energy had a search for lower electronic states. rev-vdW-DF2's also tested for a magnet, and the other methods have spin only where it found one. In a bond or a structure the slab's atoms are marked (s) and the layer's (l), and z is from the slab's highest atom under the layer alone. Atoms count as bonded within 1.22 times the sum of their covalent radii plus 0.1 Å, and hollows of different stacking aren't told apart. Wavenumbers are with the slab held still, so by the reduced mass the stretch of a bond to one of its atoms is too low, by up to about half where that atom is much the lighter. The layer is held still too, so the stretch of a heavy atom's bond to one of its light atoms can be several times too low. The layer's copies are spectators, and whatever the equation names is added to them. Every structure has that same count, which stay whole on the slab but are arranged anew, and its energy is taken against the layer alone, as its own search arranged it, which needn't be the lowest way. What is added can squeeze the spectators into the rest of a small cell, which can cost more than on a wide face at this coverage. Only a metal atom that is added, bare or in a complex, may bond to spectators, and not if one of its ligands is their like. Any other bond to one counts as another species, and so as another step. Whether such a layer would form, or last at a process's temperature, isn't tested here. Each reactant and product is at its lowest found, in a cell of its own with the whole layer.", "the_layer_alone_in_rev-vdW-DF2": {"copies_by_their_bonds": {"C to 1 Ru (×4); C to 2 Ru": 2, "C to 1 Ru (×5)": 1}}, "search": "The learned potential PET-MAD began 18 scans and 40 guesses with the bonds half made, tried tops in 112 further arrangements of the spectators, and refined the lowest. DFT tried 3 of its lowest paths, and a lower one may exist. Moves between sites, of the spectators too, are taken to be faster than the step.", "known_errors": ["Against 15 barriers of small molecules on Ru, Rh, Ir and NiAl, derived from measurements (three are those of functionals that match molecular beams, one of them RPBE), the mean absolute error was 0.41 eV (46% of the mean size) in rev-vdW-DF2, 0.50 (55%) in r²SCAN+rVV10, 0.35 (39%) in optB88-vdW and 0.16 (18%) in RPBE. On average rev-vdW-DF2 put the 7 from the gas 0.56 eV (77%) too low, the 5 splittings on the surface 0.29 eV (31%) too low and the 3 recombinations 0.28 eV (22%) too high. In rev-vdW-DF2, 29 differences between them of over 0.2 eV (0.87 on average) were 58% off, and 86% had the right sign. So rev-vdW-DF2 missed our pass mark (0.2 eV and 25%, with differences under 50% off and 85% right in sign). RPBE met it. Trends between faces are barely tested. No measured case had a halogen, a precursor or a large ligand, or was on Mo or a silicide.", "That check is of clean faces. Among spectators only two values were checked, water's binding among O on Ru and CO's barrier to burning among O on Rh (with 0.44 of a layer, against the measured 0.5), and the mean absolute error was 0.18 eV (20% of the mean size) in rev-vdW-DF2, 0.33 (37%) in r²SCAN+rVV10, 0.18 (21%) in optB88-vdW and 0.27 (30%) in RPBE. These are too few for a pass.", "A lower arrangement may exist. A fragment that is no step's reactant has seldom had such a start.", "Of 161 random states and tops on covered faces, a search twice as long from another seed found one lower by over 0.1 eV for 29 (18%), by 1.12 eV at most, and only a higher one for 25. It found one for 1 of the 2 that had none.", "In 14 random cases with no spin in the narrower cells, VASP's r²SCAN+rVV10 gave the saddles' heights over their two ends within 0.008 eV of this program's on average (1.0% of their mean size), and 0.04 eV at worst."], "outcome": "The top is a saddle that was converged on DFT's forces, with a negative curvature along its mode. DFT relaxations from its two sides gave the structures before and after it. Those could stop at 0.05 eV/Å, so either may be a shelf and no true minimum. The saddle's mode hardly changes the reacting C–H distance, so it's mainly another motion, such as a turn, a slide or an approach to the slab.", "top_above_the_reactants_eV": {"covered": {"rev-vdW-DF2": 0.08, "r²SCAN+rVV10": 0.08, "optB88-vdW": 0.06, "RPBE": 0.09, "range": "0.03 eV, of values near zero (0.02 eV without RPBE)"}, "clean": {"rev-vdW-DF2": 0.1, "r²SCAN+rVV10": 0.13, "optB88-vdW": 0.11, "RPBE": 0.17}}, "top_above_the_free_molecule_eV": {"covered": {"rev-vdW-DF2": -1.16, "r²SCAN+rVV10": -1.29, "optB88-vdW": -1.21, "RPBE": 0.03, "range": "1.32 eV, 143% of their mean size (0.13 eV without RPBE)", "signs": "too near zero to tell"}, "clean": {"rev-vdW-DF2": -1.33, "r²SCAN+rVV10": -1.51, "optB88-vdW": -1.28, "RPBE": -0.28}}, "rise_of_the_top_from_the_clean_face_eV": {"rev-vdW-DF2": 0.17, "r²SCAN+rVV10": 0.22, "optB88-vdW": 0.07, "RPBE": 0.31, "range": "0.24 eV, 125% of their mean size (0.15 eV without RPBE)", "signs": "agree"}, "rates": {"about": "By transition-state theory, at kT/h over the highest in free energy of the top and the two sides, with no tunnelling, diffusion or count of equivalent paths. Where two fragments meet, a constant is per site, and is to be multiplied by both coverages. The adsorbate's atoms vibrate harmonically on a rigid slab, with imaginary modes and those under 50 cm⁻¹ raised to that, which understates the entropy of what is loosely bound. They leave out the layer's own vibrations and the entropy of its arrangements. The products apart have no energy here, so no rise to them is counted.", "°C": [200, 300, 400], "forward": {"rev-vdW-DF2_zero_point_change_to_the_top_eV": -0.07, "rev-vdW-DF2_prefactor_over_the_top_at_300_°C_per_s": "6.6e+12", "log10_rate_constant_per_s": {"rev-vdW-DF2": [12.7, 12.8, 12.8], "r²SCAN+rVV10": [12.6, 12.7, 12.8], "optB88-vdW": [12.8, 12.9, 12.9], "RPBE": [12.6, 12.6, 12.7], "range": [0.2, 0.3, 0.2], "range_without_RPBE": [0.2, 0.2, 0.1]}}, "from_the_gas": {"about": "Of an ideal gas that is trapped at every collision, and then either leaves or takes this step, on 15 sites a nm². It assumes a free way to where the path begins, which may be a ready hole in the layer, so the real chance may be orders of magnitude lower.", "collisions_per_site_and_s_at_10_Pa": [6500.0, 5900.0, 5400.0], "log10_chance_per_collision_if_the_way_in_is_free": {"rev-vdW-DF2": [0.0, 0.0, 0.0], "r²SCAN+rVV10": [0.0, 0.0, 0.0], "optB88-vdW": [0.0, 0.0, 0.0], "RPBE": [-3.4, -3.3, -3.2], "range": [3.4, 3.3, 3.2], "range_without_RPBE": [0.0, 0.0, 0.0]}}}, "in_rev-vdW-DF2": {"apart": {"CH3CH2I*": "I to 3 Ru", "H*": "H to 3 Ru"}, "along_the_path": {"before": {"eV_against_the_top_on_the_structures_mesh": -0.02, "parting_C1–H4_Å": 1.11, "bonded": "I to 3 Ru"}, "top": {"eV_against_the_top_on_the_structures_mesh": 0.0, "parting_C1–H4_Å": 1.15, "bonded": "I to 3 Ru"}, "after": {"eV_against_the_top_on_the_structures_mesh": -1.02, "parting_C1–H4_Å": 3.11, "bonded": "H to 3 Ru; I to 3 Ru"}}, "at_the_top": {"bonds_to_the_slab_Å": {"I8–Ru(s)": [2.7, 2.77, 2.91]}, "own_bonds_Å": {"C1–H2": 1.1, "C1–H3": 1.1, "C1–H4": 1.15, "C1–C5": 1.47, "C5–H6": 1.09, "C5–H7": 1.09, "C5–I8": 2.58}, "bader_charge_e": -0.13, "bader_charges_e": {"C1": 0.01, "H2": 0.01, "H3": 0.01, "H4": -0.01, "C5": -0.12, "H6": 0.01, "H7": 0.02, "I8": -0.06}, "work_function_eV": {"the_layer_alone": 3.76, "with_it": 3.58}, "wavenumbers_cm-1": "76i 55 59 69 91 101 120 198 262 594 801 843 952 1066 1151 1262 1336 1397 1427 2305 2933 3015 3031 3116", "to_the_nearest_spectators_Å": ["I8–H(l) 2.95", "I8–H(l) 3.24", "I8–H(l) 3.39"], "structure_Å": "C1 0.00 0.00 3.16; H2 0.38 -0.98 3.50; H3 0.82 0.73 3.15; H4 -0.23 -0.20 2.05; C5 -1.19 0.46 3.89; H6 -1.84 -0.30 4.33; H7 -1.12 1.39 4.46; I8 -2.88 1.36 2.18; Ru(s) -2.99 -0.03 -0.13; Ru(s) -4.35 2.32 -0.14; Ru(s) -1.61 2.30 -0.10; H(l) -3.94 4.10 2.50; H(l) -6.11 1.32 2.50; H(l) -4.01 -1.82 2.53"}}, "notes": ["CH2CH2I* has no energy on this layer, as no state was found in which both stay whole, with no bond between them that would count as another species.", "Some of the clean face's values are from a cell of another width.", "On the clean face, the saddle's mode hardly changes the reacting C–H distance, so it's mainly another motion, such as a turn, a slide or an approach to the slab.", "Past the top further bonds part, to give C2H4* + H* + I*, so the path doesn't end at the equation's products."], "doubts": ["The barrier to getting through the layer from the gas has no estimate here, and may be what limits this step."], "run_times": ["a search for a fragment's layers with the learned potential PET-MAD (244 atoms): 4,527 s on 16 vCPUs (AMD EPYC).", "anneals by molecular dynamics, and relaxations with a learned potential, and not DFT (148 atoms): 138 s on one shared H100.", "relaxations with a learned potential, and not DFT (148 atoms): 2 s on one shared H100.", "rev-vdW-DF2 relaxation of a slab in our DFT code, 4 runs (148 atoms): 525 to 856 s each on 16 vCPUs (AMD EPYC).", "rev-vdW-DF2 single point on a slab in our DFT code, with a search for lower electronic states, 4 runs (148 to 156 atoms): 71 to 1,346 s each on 16 vCPUs (AMD EPYC).", "a search for a fragment's poses with the learned potential PET-MAD (108 atoms): 499 s on 16 vCPUs (AMD EPYC).", "a search for a step's saddles with the learned potential PET-MAD, 2 runs (108 to 156 atoms): 1,918 to 3,000 s each on 16 vCPUs (AMD EPYC).", "a search for a fragment's poses among spectators with the learned potential PET-MAD (156 atoms): 1,029 s on 16 vCPUs (AMD EPYC).", "rev-vdW-DF2 search for a saddle and its ends in our DFT code, with the learned potential PET-MAD choosing the steps (156 atoms): 4,188 s on 16 vCPUs (AMD EPYC).", "r²SCAN+rVV10 single point on a slab in our DFT code, with a search for lower electronic states, 2 runs (148 to 156 atoms): 371 to 551 s each on 16 vCPUs (AMD EPYC).", "optB88-vdW single point on a slab in our DFT code, with a search for lower electronic states, 2 runs (148 to 156 atoms): 160 to 196 s each on 16 vCPUs (AMD EPYC).", "RPBE single point on a slab in our DFT code, with a search for lower electronic states, 2 runs (148 to 156 atoms): 97 to 147 s each on 16 vCPUs (AMD EPYC).", "rev-vdW-DF2 force constants of an adsorbate by finite differences in our DFT code, 2 runs (156 atoms): 1,306 to 1,343 s each on 16 vCPUs (AMD EPYC)."]}